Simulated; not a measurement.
{"formula": "MgRu6Ga5", "space_group": "Immm", "property": "plasma frequency and Fermi velocity", "method": {"name": "r²SCAN", "program": "The DFT code and BoltzTraP2 26.3.1", "known_error": "In our tests on 28 metals, its plasma frequencies missed the measured ones by 13% in the median and were mostly too high, most of all in the magnets Fe and FeSn, at 1.7 and 2.6 times the measured."}, "notes": ["BoltzTraP2 interpolated the bands from 4232 irreducible k-points. The sums over the Fermi surface are at 300 K, without spin–orbit coupling. The plasma frequency is Drude's, unscreened. All electrons are taken to have one mean free path λ, which isn't calculated. Correlations that make electrons heavier are left out.", "These are the figures of the magnetic order that is given, and can change much with that order."], "caution": "The crystal's structure or ground state is in some doubt; see the notes after the results.", "structure": {"cell": {"a": 4.264, "b": 6.05, "c": 12.788}, "sites": [["Mg", "2a", 0, 0, 0], ["Ru", "4h", 0, 0.2353, 0.5], ["Ru", "8l", 0, 0.2587, 0.1733], ["Ga", "2d", 0.5, 0, 0.5], ["Ga", "4i", 0, 0, 0.3323], ["Ga", "4j", 0.5, 0, 0.1571]], "relaxed_in": "r²SCAN", "starting_structure": "a calculated one from the Alexandria database"}, "values": {"plasma_frequency_eV": 5.55, "rms_fermi_velocity_1e5_m_per_s": 4.51, "resistivity_times_mean_free_path_1e-16_ohm_m2": 8.12, "lowest_plasma_frequency_eV": 5.21, "highest_plasma_frequency_eV": 5.92, "resistivity_times_mean_free_path_along_best_axis_1e-16_ohm_m2": 7.37, "resistivity_times_mean_free_path_along_worst_axis_1e-16_ohm_m2": 9.21, "spin_polarisation_of_current_percent": -3}, "ground_state": {"method": "r²SCAN", "program": "dft", "energy_above_hull_meV_per_atom": 25, "magnetic_order": "ferromagnetic", "kind_of_order_is_decided_in_this_method": false}, "notes_on_the_results": {"notes": ["The plasma frequency is 5.92 eV along a, 5.49 along b and 5.21 along c, with a root mean square of 5.55.", "The resistivity times λ is 7.37 × 10⁻¹⁶ Ω m² along a, 7.99 along b and 9.21 along c, with a harmonic mean of 8.12.", "The mean plasma frequency is 3.86 eV for the majority spin and 3.99 eV for the minority spin, which add in squares. In these sums the two spins have 0.26 and 0.53 states per eV and atom, with root-mean-square velocities of 5.48 and 3.95 × 10⁵ m/s. With one relaxation time, the current's spin polarisation is 3%, in favour of the minority spin.", "The remaining notes are on the crystal's structure and ground state.", "The magnetic order is undecided, since the lowest states are too close to rank with confidence. DFT often gives a metal weak moments that the real one lacks, so this one's may not be real.", "The ground state leaves out spin–orbit coupling, which is strong on Ru, and can change or remove the moments, and with them the order and any gap."]}, "run_times": {"this_property": ["r²SCAN single point with band energies, 17 runs (12 atoms, 540 k-points, spin-polarised): from 27 s (bands at 93 k-points) to 65 s (bands at 320 k-points) on 16 vCPUs (AMD EPYC), summing to 13 min.", "BoltzTraP2, band interpolation and Boltzmann transport, 4 runs (12 atoms, 21 bands): from 14 s (93 irreducible k-points) to 33 s (1,455 irreducible k-points) on 4 vCPUs (AMD EPYC), summing to 85 s.", "BoltzTraP2, band interpolation and Boltzmann transport (12 atoms, 21 bands, 4,232 irreducible k-points): 1.9 min on 32 vCPUs (AMD EPYC).", "Together these used 4.7 vCPU-hours."]}}